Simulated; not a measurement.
{"material": "amorphous SiO₂/largely crystalline HfO₂ with an oxide layer of 50% Po and 50% Th", "family": "dipole layers between amorphous silica and largely crystalline hafnia", "design": {"dopant": "Th", "codopant": "Po", "share": 50}, "added_cations_1e14_per_cm2": {"Po": 3.63, "Th": 3.63}, "method": "Learned potentials made this structure. NEP89 quenched the two films, and PET-MAD relaxed them, and then, with every mass set to 25 u, melted the middle of the stack at 5000 K, held it at 3200 K for 4.5 ps, cooled it to 1400 K in 9 ps and then to 100 K, and relaxed it. r²SCAN at 500 eV (PAW, Γ point, dipole correction) then relaxed it for up to 12 steps, towards 0.12 eV/Å. Atoms tagged 0 stayed where the potentials put them, and those tagged 2 moved as one body. The undoped stacks' and crystalline oxides' values were calculated beforehand in the DFT code, with the same PAW files. A threshold shift is the vacuum step of a blank, which is the same stack with a layer of HfO₂, less this stack's.", "check_against_measurements": "This method missed its check: for six elements, differences between mean shifts were 0.32 V off, where 0.25 was allowed and predicting no change gives 0.44. That supports a large change's direction, and not its size. The other quantities are unchecked. No measured shift was compared for Po. No measured shift was compared for Th.", "limits": "There is no silicon channel, gate metal or fixed charge, and the layer was put at the interface by hand. The potentials have no explicit long-range electrostatics. PET-MAD's energies favour large dipoles more than r²SCAN's do, so it probably exaggerates differences between layers. The slab's free faces can set its gap. The melt's height is fixed by an assumed volume for each oxide, which the added thickness mostly repeats.", "note": "This is one small glass. Its step scatters from glass to glass by 0.6 to 1.2 V, depending on the layer, so only the mean of many is a prediction. A state's shares are as the DFT code divides it among the atoms, and another division would give other shares.", "zero_of_the_shifts": "The blank only adds HfO₂ to HfO₂, which should shift nothing, yet its vacuum step lies 0.26 ± 0.05 V from that of the stack with no layer, for an unknown cause. So the zero of these shifts is unsure by about that much, and those from the blank were mostly more negative than the measured ones.", "threshold_shift_of_all_cells_V": {"mean": -0.834, "standard_error": 0.07, "cells": 127, "mean_from_the_stack_with_no_layer": -0.569}, "r2SCAN": {"vacuum_step_hafnia_less_silica_eV": -1.874, "slab_gap_eV": 4.21, "highest_filled_state_shares": {"Si": 0.01, "O": 0.87, "Hf": 0.01, "Po": 0.08, "Th": 0.02}, "lowest_empty_state_shares": {"Si": 0.02, "O": 0.48, "Hf": 0.06, "Po": 0.42, "Th": 0.03}, "threshold_shift_V": 1.253, "largest_force_left_eV_per_angstrom": 0.085, "dopants": {"Po": {"effective_coordination_number": 3.93, "oxygen_bond_angstrom": 2.101, "share_of_its_oxygens_on_Si": 0.31, "share_of_its_oxygens_on_Hf": 0.38}, "Th": {"effective_coordination_number": 6.08, "oxygen_bond_angstrom": 2.348, "share_of_its_oxygens_on_Si": 0.52, "share_of_its_oxygens_on_Hf": 0.33}}, "Si_O_Si_bridges": 37, "oxygens_on_one_Si": 22, "O_O_bonds": 0}, "structure_from_the_learned_potentials": {"cell_angstrom": [10.5, 10.5, 30.0], "elements": "Si O O Si Si O O O O Si O O O Si O Si O Si O O O O Si O Si Si Si Si O O Si O O O Si Si Si Si O O O O Si O O O Si O O O O O O O O Si O O O O O O O O O Si O Si O Si O Si O O O Hf O O Hf O Hf Hf Hf O O Hf Hf O Hf O O O Hf O Hf O O O O O Hf Hf O O Hf O Hf O O O O O O Hf Hf O O Hf O O O O O Hf O Hf O O O Hf O Hf O O O Hf Hf O O Hf O O O O Po O O O O O O O O O O O O Th Th Th O O Po Th Po O Po O", "tags": "011110101110101011011100011100110011010010000101001111111101111000100001212211212121211222211211112122212211112111122122121122222212211212112121111111111111111111111111", "positions_angstrom": [[6.169, 8.598, 8.625], [2.323, 6.32, 17.577], [9.808, 3.195, 9.743], [10.014, 9.906, 11.066], [9.823, 4.968, 15.31], [3.147, 6.063, 6.866], [2.657, 5.191, 11.1], [7.966, 6.501, 6.123], [5.343, 8.172, 9.948], [7.906, 3.85, 13.347], [7.058, 5.25, 13.512], [3.481, 0.656, 8.286], [4.795, 6.5, 11.876], [1.668, 5.991, 7.556], [6.125, 8.606, 12.473], [1.436, 3.488, 6.257], [3.896, 9.035, 19.13], [4.536, 2.588, 17.462], [7.749, 8.847, 8.817], [4.429, 5.674, 19.27], [5.032, 1.294, 10.298], [1.414, 7.453, 11.496], [9.06, 3.06, 6.603], [9.16, 4.525, 7.247], [2.323, 1.757, 8.474], [10.103, 3.841, 11.185], [4.084, 5.066, 11.825], [1.499, 6.172, 10.56], [2.502, 4.258, 5.244], [5.231, 5.897, 5.466], [8.794, 7.836, 9.544], [1.214, 3.377, 18.537], [0.892, 1.212, 8.995], [1.892, 6.64, 9.036], [4.938, 8.103, 11.512], [10.399, 3.169, 17.593], [6.396, 6.218, 6.61], [1.978, 8.812, 12.182], [6.425, 4.864, 7.547], [9.197, 1.808, 7.636], [3.604, 8.713, 15.855], [5.918, 7.503, 7.466], [6.14, 3.351, 6.97], [2.119, 2.193, 6.921], [5.834, 2.175, 8.04], [2.952, 2.787, 9.571], [3.899, 4.96, 5.893], [3.558, 8.922, 11.778], [10.445, 3.09, 5.662], [4.702, 3.563, 6.221], [2.044, 10.449, 17.188], [3.301, 1.99, 12.118], [0.136, 5.334, 10.832], [0.627, 2.943, 12.085], [6.389, 6.52, 16.085], [4.041, 2.502, 10.761], [4.861, 3.886, 11.012], [9.33, 0.702, 10.294], [7.493, 2.953, 6.088], [3.832, 4.454, 13.324], [8.181, 7.122, 10.85], [10.073, 8.739, 9.929], [3.887, 6.068, 15.453], [9.209, 6.753, 8.454], [0.376, 6.528, 6.636], [5.028, 0.92, 8.704], [1.069, 10.05, 11.603], [9.854, 1.72, 9.118], [5.696, 10.062, 8.204], [9.309, 6.097, 7.006], [1.32, 4.409, 7.617], [5.692, 5.022, 20.085], [7.412, 10.29, 22.938], [5.402, 0.449, 14.941], [2.159, 2.555, 24.704], [5.663, 3.926, 23.229], [7.585, 9.01, 19.137], [7.018, 4.229, 19.513], [3.914, 6.51, 24.331], [0.359, 8.742, 19.188], [2.162, 3.925, 23.231], [5.828, 10.152, 19.077], [9.162, 9.176, 23.231], [7.457, 0.97, 19.072], [5.665, 5.364, 24.755], [7.453, 2.335, 20.529], [0.505, 7.374, 20.669], [7.411, 7.764, 22.747], [0.414, 6.511, 24.331], [0.41, 7.763, 22.747], [9.162, 7.806, 24.704], [5.53, 1.267, 20.534], [3.603, 0.341, 15.847], [5.664, 0.115, 24.754], [9.009, 5.069, 19.436], [9.134, 6.404, 21.001], [2.373, 6.396, 20.639], [5.729, 8.948, 20.971], [2.16, 7.805, 24.706], [7.649, 8.924, 14.734], [2.162, 9.175, 23.233], [7.414, 6.511, 24.33], [3.907, 7.763, 22.748], [0.864, 5.072, 14.835], [0.413, 1.262, 24.329], [0.412, 10.289, 22.941], [0.376, 2.404, 20.487], [2.199, 8.832, 21.081], [3.813, 3.209, 18.809], [9.121, 10.194, 17.37], [0.409, 2.513, 22.745], [2.123, 3.632, 21.021], [5.337, 3.817, 21.135], [3.978, 7.654, 20.656], [7.575, 7.661, 20.628], [9.162, 0.114, 24.755], [3.906, 2.513, 22.745], [2.355, 5.046, 19.058], [0.414, 5.04, 22.942], [2.163, 0.114, 24.755], [7.936, 6.592, 18.729], [5.66, 2.556, 24.7], [0.372, 0.858, 19.157], [1.955, 10.01, 19.16], [2.165, 5.363, 24.756], [3.913, 1.262, 24.329], [9.16, 2.556, 24.7], [3.913, 5.039, 22.941], [5.66, 7.806, 24.703], [9.163, 3.927, 23.229], [9.338, 2.999, 18.835], [7.413, 1.262, 24.328], [3.912, 10.289, 22.941], [9.144, 1.239, 20.96], [9.204, 3.75, 21.105], [5.662, 9.177, 23.23], [3.81, 2.306, 20.678], [7.408, 2.515, 22.744], [2.354, 1.023, 20.501], [9.186, 10.302, 19.481], [9.164, 5.365, 24.755], [9.182, 8.969, 21.123], [7.414, 5.042, 22.939], [8.636, 0.965, 14.952], [7.076, 0.344, 13.834], [5.957, 6.389, 20.928], [0.387, 5.737, 19.36], [9.098, 6.405, 15.106], [6.784, 2.732, 13.694], [8.662, 3.894, 11.927], [9.048, 3.81, 14.507], [3.66, 2.528, 16.076], [6.017, 9.038, 17.285], [10.449, 8.374, 16.159], [4.716, 0.967, 17.765], [1.762, 8.553, 13.75], [9.086, 9.434, 12.314], [1.683, 7.146, 15.456], [8.013, 7.465, 12.984], [5.43, 4.506, 15.079], [2.284, 0.892, 14.412], [0.126, 2.143, 16.416], [2.115, 2.789, 13.56], [8.171, 7.988, 16.799], [10.387, 0.127, 15.848], [5.775, 3.527, 17.052], [4.688, 7.381, 16.997], [9.817, 4.592, 16.952]]}, "structure_after_r2SCAN": {"cell_angstrom": [10.5, 10.5, 30.0], "elements": "Si O O Si Si O O O O Si O O O Si O Si O Si O O O O Si O Si Si Si Si O O Si O O O Si Si Si Si O O O O Si O O O Si O O O O O O O O Si O O O O O O O O O Si O Si O Si O Si O O O Hf O O Hf O Hf Hf Hf O O Hf Hf O Hf O O O Hf O Hf O O O O O Hf Hf O O Hf O Hf O O O O O O Hf Hf O O Hf O O O O O Hf O Hf O O O Hf O Hf O O O Hf Hf O O Hf O O O O Po O O O O O O O O O O O O Th Th Th O O Po Th Po O Po O", "tags": "011110101110101011011100011100110011010010000101001111111101111000100001212211212121211222211211112122212211112111122122121122222212211212112121111111111111111111111111", "positions_angstrom": [[6.169, 8.598, 8.625], [2.552, 7.08, 17.568], [9.797, 3.189, 9.779], [10.063, 9.969, 10.956], [9.939, 5.633, 15.321], [3.147, 6.063, 6.866], [2.664, 5.281, 11.21], [7.966, 6.501, 6.123], [5.374, 8.152, 9.934], [8.032, 4.27, 13.412], [7.164, 5.662, 13.483], [3.481, 0.656, 8.286], [4.817, 6.658, 11.909], [1.668, 5.991, 7.556], [6.084, 8.859, 12.44], [1.436, 3.488, 6.257], [4.062, 9.845, 19.139], [4.664, 3.35, 17.48], [7.749, 8.847, 8.817], [4.608, 6.51, 19.247], [5.016, 1.376, 10.288], [1.441, 7.549, 11.495], [9.06, 3.06, 6.603], [9.16, 4.525, 7.247], [2.323, 1.757, 8.474], [10.106, 3.916, 11.179], [4.166, 5.206, 11.796], [1.517, 6.246, 10.577], [2.502, 4.258, 5.244], [5.231, 5.897, 5.466], [8.803, 7.847, 9.546], [1.26, 4.238, 18.622], [0.892, 1.212, 8.995], [1.892, 6.64, 9.036], [4.962, 8.241, 11.482], [10.481, 3.913, 17.638], [6.396, 6.218, 6.61], [2.02, 8.979, 12.024], [6.425, 4.864, 7.547], [9.197, 1.808, 7.636], [3.716, 9.413, 15.823], [5.918, 7.503, 7.466], [6.14, 3.351, 6.97], [2.119, 2.193, 6.921], [5.834, 2.175, 8.04], [2.955, 2.848, 9.514], [3.899, 4.96, 5.893], [3.575, 9.061, 11.582], [10.445, 3.09, 5.662], [4.702, 3.563, 6.221], [2.259, 11.206, 17.245], [3.322, 2.245, 12.098], [0.166, 5.392, 10.801], [0.617, 3.061, 12.127], [6.509, 7.24, 16.049], [4.057, 2.632, 10.701], [4.884, 4.034, 10.92], [9.268, 0.702, 10.226], [7.493, 2.953, 6.088], [4.023, 4.636, 13.329], [8.229, 7.233, 10.917], [10.095, 8.762, 9.868], [4.012, 6.749, 15.377], [9.209, 6.753, 8.454], [0.376, 6.528, 6.636], [5.028, 0.92, 8.704], [1.132, 10.178, 11.375], [9.854, 1.72, 9.118], [5.696, 10.062, 8.204], [9.309, 6.097, 7.006], [1.32, 4.409, 7.617], [5.876, 5.906, 20.081], [7.607, 11.213, 22.932], [5.599, 1.063, 15.01], [2.354, 3.478, 24.698], [5.858, 4.849, 23.222], [7.774, 9.837, 19.128], [7.215, 5.126, 19.558], [4.109, 7.433, 24.325], [0.562, 9.605, 19.184], [2.357, 4.848, 23.225], [6.013, 10.958, 19.081], [9.356, 10.099, 23.225], [7.631, 1.787, 19.067], [5.86, 6.287, 24.749], [7.693, 3.195, 20.48], [0.684, 8.262, 20.672], [7.606, 8.687, 22.741], [0.609, 7.434, 24.325], [0.604, 8.686, 22.741], [9.357, 8.729, 24.698], [5.722, 2.164, 20.516], [3.806, 1.011, 15.911], [5.859, 1.038, 24.748], [9.226, 5.924, 19.415], [9.326, 7.269, 20.994], [2.555, 7.287, 20.634], [5.913, 9.844, 20.971], [2.354, 8.728, 24.7], [7.68, 9.536, 14.719], [2.356, 10.098, 23.226], [7.609, 7.434, 24.324], [4.102, 8.686, 22.742], [0.98, 5.735, 14.868], [0.607, 2.185, 24.323], [0.607, 11.212, 22.935], [0.587, 3.242, 20.52], [2.381, 9.725, 21.091], [3.894, 4.005, 18.786], [9.267, 10.966, 17.352], [0.603, 3.436, 22.739], [2.32, 4.542, 21.02], [5.468, 4.735, 21.132], [4.165, 8.519, 20.663], [7.777, 8.52, 20.632], [9.357, 1.037, 24.748], [4.101, 3.436, 22.739], [2.508, 5.875, 19.102], [0.609, 5.963, 22.935], [2.358, 1.036, 24.749], [8.115, 7.428, 18.734], [5.854, 3.479, 24.694], [0.556, 1.71, 19.151], [2.144, 10.877, 19.215], [2.36, 6.286, 24.75], [4.108, 2.185, 24.323], [9.354, 3.479, 24.694], [4.108, 5.962, 22.935], [5.855, 8.729, 24.696], [9.358, 4.85, 23.223], [9.387, 3.782, 18.855], [7.608, 2.186, 24.321], [4.106, 11.212, 22.935], [9.334, 2.094, 20.957], [9.444, 4.633, 21.091], [5.857, 10.1, 23.224], [4.014, 3.178, 20.69], [7.603, 3.438, 22.738], [2.513, 1.925, 20.553], [9.362, 11.154, 19.453], [9.358, 6.288, 24.748], [9.378, 9.844, 21.114], [7.608, 5.965, 22.933], [8.945, 1.458, 14.719], [7.209, 0.909, 13.842], [6.122, 7.29, 20.91], [0.577, 6.665, 19.33], [9.196, 7.055, 15.099], [6.931, 3.188, 13.883], [8.691, 4.048, 11.968], [9.204, 4.437, 14.529], [3.85, 3.259, 16.065], [6.122, 9.753, 17.335], [10.571, 9.145, 16.085], [4.868, 1.745, 17.812], [1.858, 8.945, 13.612], [9.217, 9.612, 12.283], [1.807, 7.798, 15.459], [8.016, 7.88, 13.017], [5.508, 5.13, 15.08], [2.43, 1.46, 14.508], [0.244, 2.888, 16.477], [2.203, 3.211, 13.463], [8.264, 8.766, 16.779], [10.592, 0.831, 15.87], [5.92, 4.283, 17.117], [4.808, 8.071, 16.934], [9.912, 5.343, 16.979]]}, "run_times": ["melt and quench of 2 cells with the learned potential PET-MAD, 64 runs (168 atoms): 4,283 to 6,099 s each on 4 vCPUs (AMD EPYC).", "r²SCAN relaxation, 128 runs (168 atoms): 510 to 3,477 s each on 16 vCPUs (AMD EPYC, Intel Xeon).", "HSE06 single point, 4 runs (168 atoms): 760 to 1,526 s each on 16 vCPUs (AMD EPYC, Intel Xeon)."]}